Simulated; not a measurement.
{"formula": "CaAu3Ga", "space_group": "Pa-3", "property": "surface energy and work function", "of": {"face": "(1 1 1)", "termination": "3 Au, with 3 Ca at 0.27 Å beneath it as cut"}, "method": {"name": "r²SCAN on a slab", "program": "dft", "known_error": "In our r²SCAN tests, work functions were 0.2 eV too low on average and up to 0.7 (37 faces of 16 crystals), and five elements' mean surface energies within 21% of measurement; compounds' are untested."}, "notes": ["The surface stress is rough: in our test on one face of a metal, it went from 0.8 to 1.9 N/m with the mesh and the thickness.", "The slab is bare and stoichiometric. A learned potential (PET-OMat) chose its cut and starting positions, from which r²SCAN relaxed it. A reconstruction may have been missed, and no other thickness was tried.", "The values leave out spin–orbit coupling."], "structure": {"cell": {"a": 9.196}, "sites": [["Ca", "8c", 0.1104, 0.1104, 0.1104], ["Au", "24d", 0.071, 0.7369, 0.1327], ["Ga", "8c", 0.384, 0.384, 0.384]], "relaxed_in": "r²SCAN", "starting_structure": "a measured one from the Crystallography Open Database", "slab": {"atoms": 80, "thickness_A": 10.6, "surface_cell": {"a": 13.01, "b": 13.01, "gamma": 60.0}}}, "values": {"surface_energy_J_per_m2": 0.94, "work_function_eV": 3.49, "tensile_surface_stress_averaged_over_directions_N_per_m": 0.5, "outer_atoms_move_out_from_slab_middle_A": {"Au": -0.38}}, "ground_state": {"method": "r²SCAN", "program": "dft", "energy_above_hull_meV_per_atom": 0, "magnetic_order": "none"}, "notes_on_the_results": {"notes": ["The cut breaks 24.6 Ca–Au (3.12 to 3.46 Å), 8.2 Au–Au (2.84 Å), 8.2 Au–Ga (2.71 Å), 4.1 Ca–Ga (3.27 Å) and 2.7 Ca–Ca (3.52 Å) bonds per nm², for the two new faces together.", "Another cut of this face gives 0.92 J/m²."]}, "run_times": {"this_property": ["The learned potential PET-OMat, first guess at the structure, which DFT may not use (40 atoms): 13 s on 4 vCPUs (AMD EPYC).", "The learned potential PET-OMat, screening and relaxations of candidate slabs, 4 runs: from 79 s (at most 112 atoms, 1 face) to 3.7 min (at most 125 atoms, 3 faces) on 16 vCPUs (AMD EPYC), summing to 9.4 min.", "r²SCAN relaxation in a fixed cell, 5 runs (80 atoms, cell with vacuum): from 8.8 min (9 k-points, 5 steps) to 60 min (12 k-points, 5 steps) on 16 vCPUs, summing to 2.7 h.", "r²SCAN single point, 5 runs: from 2.3 min (40 atoms, 300 k-points) to 6.8 min (80 atoms, 36 k-points, cell with vacuum) on 16 vCPUs, summing to 22 min.", "r²SCAN single point, 3 runs: from 2.2 min (40 atoms, 325 k-points) to 21 min (80 atoms, 30 k-points, cell with vacuum) on 32 vCPUs, summing to 28 min.", "Together these used 66 vCPU-hours.", "These runs were for 5 cuts of its faces together."]}}